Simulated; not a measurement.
{"formula": "K3AuO", "space_group": "Pm-3m", "property": "phonon spectrum", "method": {"name": "harmonic phonons by finite displacements in r²SCAN+rVV10", "program": "The DFT code for the forces and phonopy 4.13 for the interpolation, with our own scripts for the force constants and sums", "known_error": "In our tests of r²SCAN on insulators without moments, the highest optical frequency at Γ, without any longitudinal shift, was typically 1.3% from the measured one (91 crystals) and the entropy at 298 K 1.2% (62), with nine in ten within about 6 and 4%, but one soft polar mode was 30% too low."}, "notes": ["The force constants are from frozen waves at 6 distinct wavevectors, on a superlattice that is at least 17 Å across.", "The LO–TO splitting is from Born charges and ε∞ found by perturbation theory with r²SCAN.", "The optical frequencies at Γ are without the shift of the longitudinal modes.", "The sums over the modes are given whether or not the crystal survives to each temperature, and leave out anharmonicity and thermal expansion.", "An instability between the calculated wavevectors could be missed, as could a weak one to a uniform strain.", "The Debye temperature is that of a Debye spectrum with the same mean frequency, and can lie far from the usual one, which rests on the sound waves.", "The dispersion's lines are in the reciprocal axes of the conventional cell, and run from Γ up to the wave that doubles the primitive cell. A point with * is interpolated, which is least sure for the lowest branches, and can make a real mode imaginary. At ζ = 0 the longitudinal modes have their shift for that direction.", "The values leave out spin–orbit coupling."], "caution": "Some of these results are doubtful; see the notes after them.", "values": {"has_imaginary_modes": null, "highest_frequency_cm-1": 325, "optical_frequencies_at_gamma_cm-1": [53, 53, 53, 57, 57, 57, 115, 115, 115, 264, 264, 264], "highest_longitudinal_frequency_at_gamma_cm-1": 317, "frequencies_at_zone_boundary_cm-1": {"R": [17, 17, 17, 35, 35, 35, 104, 104, 104, 155, 155, 223, 306, 306, 306], "M": [17, 34, 36, 36, 73, 73, 75, 75, 102, 127, 155, 212, 267, 298, 298], "X": [32, 32, 39, 49, 49, 67, 72, 72, 110, 115, 115, 186, 266, 266, 325]}, "dispersion_cm-1": {"(ζ, 0, 0)": {"ζ = 0": [0, 0, 0, 53, 53, 57, 57, 57, 57, 115, 115, 149, 264, 264, 317], "ζ = 1/8*": [12, 12, 24, 53, 53, 58, 59, 59, 70, 115, 115, 153, 264, 264, 318], "ζ = 1/4*": [22, 22, 33, 51, 51, 62, 64, 64, 93, 115, 115, 166, 265, 265, 321], "ζ = 3/8*": [29, 29, 37, 49, 49, 66, 70, 70, 106, 115, 115, 180, 265, 265, 324], "ζ = 1/2": [32, 32, 39, 49, 49, 67, 72, 72, 110, 115, 115, 186, 266, 266, 325]}, "(ζ, ζ, 0)": {"ζ = 0": [0, 0, 0, 53, 53, 57, 57, 57, 57, 115, 115, 149, 264, 264, 317], "ζ = 1/8*": [17, 21, 28, 54, 55, 59, 60, 62, 75, 114, 127, 155, 264, 266, 316], "ζ = 1/4": [28, 30, 35, 47, 58, 65, 68, 71, 105, 113, 148, 173, 266, 276, 312], "ζ = 3/8*": [28, 33, 36, 37, 66, 70, 73, 75, 107, 122, 155, 199, 267, 291, 304], "ζ = 1/2": [17, 34, 36, 36, 73, 73, 75, 75, 102, 127, 155, 212, 267, 298, 298]}, "(ζ, ζ, ζ)": {"ζ = 0": [0, 0, 0, 53, 53, 57, 57, 57, 57, 115, 115, 149, 264, 264, 317], "ζ = 1/8*": [23, 23, 30, 53, 56, 56, 68, 68, 77, 127, 127, 155, 266, 266, 314], "ζ = 1/4*": [31, 31, 35, 43, 50, 50, 87, 87, 107, 148, 148, 174, 278, 278, 308], "ζ = 3/8*": [28, 32, 32, 36, 36, 36, 99, 99, 109, 155, 155, 206, 298, 298, 306], "ζ = 1/2": [17, 17, 17, 35, 35, 35, 104, 104, 104, 155, 155, 223, 306, 306, 306]}}, "density_of_states": {"bin_width_cm-1": 20, "percent_of_modes": [1, 23, 13, 10, 7, 8, 5, 7, 2, 3, 1, 0, 0, 8, 5, 7, 0]}, "mean_frequency_cm-1": 123, "mean_frequency_by_element_cm-1": {"K": 105, "Au": 35, "O": 264}, "debye_temperature_of_the_mean_frequency_K": 235, "widest_gap_cm-1": 41, "branch_groups": [{"branches": 12, "range_cm-1": [0, 223], "kinetic_energy_percent": {"K": 71, "Au": 25}}, {"branches": 3, "range_cm-1": [264, 325], "kinetic_energy_percent": {"O": 84, "K": 16}}], "zero_point_energy_meV_per_atom": 22.8, "vibrational_free_energy_meV_per_atom": {"50 K": 20, "100 K": 12, "200 K": -20, "298 K": -63, "600 K": -237, "1000 K": -528}, "vibrational_entropy_J_per_K_mol_atoms": {"50 K": 11.3, "100 K": 22.5, "200 K": 37.0, "298 K": 46.3, "600 K": 63.4, "1000 K": 76.0}, "isochoric_heat_capacity_J_per_K_mol_atoms": {"50 K": 13.2, "100 K": 18.8, "200 K": 22.7, "298 K": 23.9, "600 K": 24.7, "1000 K": 24.8}, "isochoric_specific_heat_at_298_K_J_per_g_K": 0.361, "mean_on_site_force_constant_N_per_m": {"K": 34, "Au": 15, "O": 69}, "rms_displacement_along_one_axis_at_298_K_Å": null, "rms_displacement_along_one_axis_at_0_K_Å": null}, "structure": {"cell": {"a": 5.177}, "sites": [["K", "3c", 0, 0.5, 0.5], ["Au", "1a", 0, 0, 0], ["O", "1b", 0.5, 0.5, 0.5]], "relaxed_in": "r²SCAN+rVV10", "starting_structure": "a measured one from the Crystallography Open Database"}, "ground_state": {"method": "r²SCAN+rVV10", "program": "dft", "energy_above_hull_meV_per_atom": 31, "magnetic_order": "none"}, "notes_on_the_results": {"notes": ["The zone's boundary is listed only where a wave doubles the cell. The softest mode there has 100% of its kinetic energy on K. K moves furthest.", "A mode at Γ or on the zone's boundary is too soft, beside the calculation's noise, to be sure of its frequency or that it's real, so the displacements are unsettled and may be far off, and the sums at 50 to 200 K are less sure than the rest.", "The remaining notes are on the crystal's structure and ground state.", "Learned potentials relaxed some other structures of this formula and put them higher, and DFT didn't calculate them, so one may still be lower.", "In our tests on compounds of Rh, Ir, Pd, Pt or Au with oxygen or a halogen, so narrow a gap in r²SCAN+rVV10 was typically 45 to 65% narrower than HSE06's, which may itself be too wide."]}, "run_times": {"this_property": ["r²SCAN+rVV10 single point (5 atoms, 8×8×8 k-mesh): 9 s on 4 vCPUs (AMD EPYC).", "r²SCAN+rVV10 single point, 15 runs: from 9 s (5 atoms, 8×8×8 k-mesh) to 41 s (20 atoms, 128 k-points) on 16 vCPUs (AMD EPYC), summing to 6.5 min.", "r²SCAN DFPT permittivity and Born charges with their ground state (5 atoms, 7×7×7 k-mesh, further k-points of its own for the field's response): 25 s on 4 vCPUs (AMD EPYC).", "phonopy, phonon spectrum and thermal properties from given force constants (5 atoms): 2 s on 4 vCPUs (AMD EPYC).", "phonopy, phonon density of states from given force constants (5 atoms): 2 s on 4 vCPUs (AMD EPYC).", "phonopy, phonon dispersion from given force constants (5 atoms): 2 s on 4 vCPUs (AMD EPYC).", "Together these used 1.8 vCPU-hours."]}}